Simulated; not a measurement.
{"formula": "SrAg5In7", "space_group": "Imm2", "property": "plasma frequency and Fermi velocity", "method": {"name": "r²SCAN", "program": "The DFT code and BoltzTraP2 26.3.1", "known_error": "In our tests on 28 metals, its plasma frequencies missed the measured ones by 13% in the median and were mostly too high, most of all in the magnets Fe and FeSn, at 1.7 and 2.6 times the measured."}, "notes": ["BoltzTraP2 interpolated the bands from 832 irreducible k-points. The sums over the Fermi surface are at 300 K, without spin–orbit coupling. The plasma frequency is Drude's, unscreened. All electrons are taken to have one mean free path λ, which isn't calculated. Correlations that make electrons heavier are left out."], "values": {"plasma_frequency_eV": 4.8, "rms_fermi_velocity_1e5_m_per_s": 8.39, "resistivity_times_mean_free_path_1e-16_ohm_m2": 18.9, "lowest_plasma_frequency_eV": 4.73, "highest_plasma_frequency_eV": 4.84, "resistivity_times_mean_free_path_along_best_axis_1e-16_ohm_m2": 18.3, "resistivity_times_mean_free_path_along_worst_axis_1e-16_ohm_m2": 19.8}, "structure": {"cell": {"a": 5.868, "b": 9.97, "c": 9.882}, "sites": [["Sr", "2a", 0, 0, 0], ["Ag", "2b", 0, 0.5, 0.2777], ["Ag", "8e", 0.2482, 0.2483, 0.7487], ["In", "2a", 0, 0, 0.3505], ["In", "2a", 0, 0, 0.6534], ["In", "2b", 0, 0.5, 0.7282], ["In", "4d", 0, 0.2943, 0.4934], ["In", "4d", 0, 0.3471, 0.0083]], "relaxed_in": "r²SCAN", "starting_structure": "a calculated one from the Alexandria database"}, "ground_state": {"method": "r²SCAN", "program": "dft", "energy_above_hull_meV_per_atom": 10, "magnetic_order": "none"}, "notes_on_the_results": {"notes": ["The plasma frequency is 4.84 eV along a, 4.83 along b and 4.73 along c, with a root mean square of 4.80. On their own k-mesh, these sums have 0.28 states per eV and atom at the Fermi level.", "The resistivity times λ is 18.3 × 10⁻¹⁶ Ω m² along b, 18.7 along a and 19.8 along c, with a harmonic mean of 18.9."]}, "run_times": {"this_property": ["r²SCAN single point with band energies, 7 runs (13 atoms, 160 k-points): from 16 s (bands at 51 k-points) to 84 s (bands at 832 k-points) on 16 vCPUs (AMD EPYC), summing to 6.1 min.", "BoltzTraP2, band interpolation and Boltzmann transport, 4 runs (13 atoms): from 5 s (4 bands, 51 irreducible k-points) to 12 s (5 bands, 832 irreducible k-points) on 4 vCPUs (AMD EPYC), summing to 34 s.", "Together these used 1.7 vCPU-hours."]}}